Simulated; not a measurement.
{"material": "monolayer GaSe on As(01-12)", "family": "contacts to monolayer semiconductors", "design": {"channel": "GaSe", "contact": "As", "face": "(01-12)"}, "system": "monolayer GaSe on As(01-12)", "channel": "GaSe", "contact": "As", "contact_structure": "arsenic type", "contact_face": "(01-12)", "method": "One unstrained sheet on a slab of the contact, relaxed in r²SCAN+rVV10 by our DFT code, with 0.1 eV of Gaussian smearing, from a structure that the learned potential PET-MAD had chosen and relaxed. The free sheet's HSE06 band edges, with spin–orbit shifts from r²SCAN in VASP, are placed by the electrostatic potential at the sheet's innermost atoms. The values are the cells' weighted mean.", "check_against_measurements": {"summary": "Against published spectra of 18 monolayers on clean conductors (such as those of Bruix et al.), hole barriers were 0.20 eV off (root mean square, and 0.64 at worst), and the change from one channel to another 0.13 eV off, while three monolayer transistors' electron barriers (Xing et al. and Liu et al.) were 0.16 to 0.63 eV under the calculated ones. The change from one contact to another is much less sure: in those spectra it was 0.23 eV off, no better than predicting no change (0.20), and in devices, mostly of thicker flakes that were calculated as one sheet, it was 0.34 eV off against 0.42, a gain that rests on one laboratory's series, with only 5 of 14 large calculated changes measured at half their size or more. One more measured contact gave no result, as its relaxation didn't settle. A later comparison, with one spectrum each of MoSSe, WSSe, PtTe₂, phosphorene, arsenene and PbI₂ (such as that of Sakano et al.), was worse: their hole barriers were 0.38 eV off (0.73 for phosphorene), and a change of channel 0.41 eV, against 0.73 for predicting none. Beyond those, only the dichalcogenides of Mo and W, PtSe₂, InSe and GaSe were compared. The other properties, the metallic compounds and most of the other contacts weren't.", "properties": {"electron barrier": {"bar": "missed, with an error of 0.23 eV in a change of contact in spectra, against 0.20 for predicting no change, though it met the bar in devices and, over all the spectra, for a change of channel", "least_change_taken_as_resolved": "0.45 eV"}, "hole barrier": {"bar": "missed, with an error of 0.23 eV in a change of contact in spectra, against 0.20 for predicting no change, though it met the bar in devices and, over all the spectra, for a change of channel", "least_change_taken_as_resolved": "0.45 eV"}}, "failed": {"a barrier's change between two contacts, against spectra": "an error in a change of 0.23 eV, against a bar of 0.40 and 0.20 for predicting no change, though it beat that against devices"}}, "limits": "This is an ideal, clean and static contact to an undoped sheet, unlike a metal that is evaporated straight onto one. The free sheet's edges are moved rigidly, which leaves out the contact's screening of the gap and the mixing of their states. Barriers read from transistors can be far lower. Only pure Fe, Co and Ni have spin, and no charge density wave is looked for, though a contact's free top layer can relax into one. The sheet can shift one thin slab's work function by up to about 0.3 eV.", "definitions": "The electron barrier is the sheet's conduction edge less the Fermi level, and the hole barrier the Fermi level less its valence edge. The spacing is between the two facing planes of atoms. The work of separation parts the two without letting either relax.", "free_sheet": {"structure": "GaSe type", "lattice_A": [3.75, 3.75], "ionisation_energy_eV": 6.312, "electron_affinity_eV": 3.324}, "values": {"electron_barrier_eV": 1.064, "hole_barrier_eV": 1.924, "work_function_of_slab_underside_eV": 4.478, "vacuum_level_change_on_adding_sheet_eV": -0.085, "rigid_work_of_separation_J_per_m2": 0.284, "spacing_between_outer_planes_A": 3.415}, "cells": [{"contact_thickness": "8 planes", "contact_strains": [0.0321, -0.0023], "area_A2": 48.72, "weight": 0.5, "values": {"electron_barrier_eV": 0.946, "hole_barrier_eV": 2.042, "work_function_of_slab_underside_eV": 4.239, "vacuum_level_change_on_adding_sheet_eV": 0.037, "rigid_work_of_separation_J_per_m2": 0.29, "spacing_between_outer_planes_A": 3.374}, "largest_force_eV_per_A": 0.017, "structure_from_learned_potential": {"cell_A": [[3.75, 0.0, 0.0], [-0.0, 12.991, 0.0], [0.0, 0.0, 30.461]], "symbols": ["Ga", "Ga", "Se", "Se", "Ga", "Ga", "Se", "Se", "Ga", "Ga", "Se", "Se", "Ga", "Ga", "Se", "Se", "As", "As", "As", "As", "As", "As", "As", "As", "As", "As", "As", "As", "As", "As", "As", "As", "As", "As", "As", "As", "As", "As", "As", "As"], "positions_A": [[0.137, 0.191, 22.294], [0.137, 0.198, 19.848], [0.136, 2.356, 23.461], [0.134, 2.357, 18.674], [2.01, 3.436, 22.29], [2.009, 3.436, 19.846], [2.012, 5.604, 23.457], [2.011, 5.597, 18.671], [0.136, 6.684, 22.288], [0.136, 6.673, 19.844], [0.138, 8.85, 23.457], [0.137, 8.844, 18.682], [2.012, 9.932, 22.29], [2.012, 9.932, 19.845], [2.013, 12.097, 23.459], [2.013, 12.101, 18.685], [0.003, 9.08, 15.204], [0.003, 4.714, 15.216], [0.002, 0.356, 15.222], [1.879, 3.075, 15.22], [1.879, 11.701, 15.212], [1.879, 7.431, 15.22], [1.875, 6.923, 12.796], [1.875, 2.592, 12.796], [1.875, 11.253, 12.796], [0.0, 0.888, 12.784], [0.0, 9.549, 12.784], [0.0, 5.218, 12.784], [3.75, 5.185, 9.484], [3.75, 0.854, 9.484], [3.75, 9.515, 9.484], [1.875, 12.141, 9.447], [1.875, 7.811, 9.447], [1.875, 3.48, 9.447], [1.875, 3.447, 7.043], [1.875, 12.108, 7.043], [1.875, 7.777, 7.043], [3.75, 10.403, 7.0], [3.75, 6.073, 7.0], [3.75, 1.742, 7.0]]}, "structure_after_dft": {"cell_A": [[3.75, 0.0, 0.0], [-0.0, 12.991, 0.0], [0.0, 0.0, 30.461]], "symbols": ["Ga", "Ga", "Se", "Se", "Ga", "Ga", "Se", "Se", "Ga", "Ga", "Se", "Se", "Ga", "Ga", "Se", "Se", "As", "As", "As", "As", "As", "As", "As", "As", "As", "As", "As", "As", "As", "As", "As", "As", "As", "As", "As", "As", "As", "As", "As", "As"], "positions_A": [[0.136, 0.194, 22.216], [0.136, 0.203, 19.783], [0.134, 2.361, 23.364], [0.132, 2.354, 18.594], [2.009, 3.438, 22.197], [2.007, 3.438, 19.76], [2.008, 5.59, 23.381], [2.006, 5.603, 18.598], [0.133, 6.668, 22.22], [0.132, 6.656, 19.788], [0.137, 8.838, 23.38], [0.14, 8.839, 18.663], [2.013, 9.934, 22.236], [2.014, 9.932, 19.81], [2.011, 12.106, 23.381], [2.012, 12.095, 18.638], [-0.003, 9.066, 15.233], [0.003, 4.709, 15.259], [-0.001, 0.368, 15.257], [1.878, 3.071, 15.173], [1.874, 11.719, 15.16], [1.873, 7.422, 15.17], [1.875, 6.923, 12.744], [1.875, 2.592, 12.744], [1.875, 11.253, 12.744], [0.0, 0.888, 12.804], [0.0, 9.549, 12.804], [0.0, 5.218, 12.804], [3.75, 5.185, 9.635], [3.75, 0.854, 9.635], [3.75, 9.515, 9.635], [1.875, 12.141, 9.513], [1.875, 7.811, 9.513], [1.875, 3.48, 9.513], [1.875, 3.447, 7.098], [1.875, 12.108, 7.098], [1.875, 7.777, 7.098], [3.75, 10.403, 7.141], [3.75, 6.073, 7.141], [3.75, 1.742, 7.141]]}}, {"contact_thickness": "10 planes", "contact_strains": [0.0321, -0.0023], "area_A2": 48.72, "weight": 0.5, "values": {"electron_barrier_eV": 1.182, "hole_barrier_eV": 1.805, "work_function_of_slab_underside_eV": 4.717, "vacuum_level_change_on_adding_sheet_eV": -0.208, "rigid_work_of_separation_J_per_m2": 0.278, "spacing_between_outer_planes_A": 3.455}, "largest_force_eV_per_A": 0.012, "structure_from_learned_potential": {"cell_A": [[3.75, 0.0, 0.0], [-0.0, 12.991, 0.0], [0.0, 0.0, 33.292]], "symbols": ["Ga", "Ga", "Se", "Se", "Ga", "Ga", "Se", "Se", "Ga", "Ga", "Se", "Se", "Ga", "Ga", "Se", "Se", "As", "As", "As", "As", "As", "As", "As", "As", "As", "As", "As", "As", "As", "As", "As", "As", "As", "As", "As", "As", "As", "As", "As", "As", "As", "As", "As", "As", "As", "As"], "positions_A": [[3.751, 12.771, 25.11], [3.751, 12.777, 22.662], [3.751, 14.936, 26.277], [3.752, 14.94, 21.491], [5.626, 16.018, 25.108], [5.626, 16.02, 22.66], [5.627, 18.179, 26.289], [5.627, 18.186, 21.491], [3.751, 19.258, 25.119], [3.752, 19.249, 22.672], [3.752, 21.426, 26.292], [3.752, 21.426, 21.526], [5.626, 22.515, 25.132], [5.627, 22.514, 22.687], [5.626, 24.685, 26.288], [5.627, 24.673, 21.507], [0.001, 9.026, 18.009], [0.0, 4.662, 18.052], [0.002, 0.319, 18.046], [1.876, 3.055, 17.979], [1.878, 11.699, 17.96], [1.877, 7.406, 17.969], [1.875, 6.923, 15.498], [1.875, 2.592, 15.498], [1.875, 11.253, 15.498], [0.0, 0.888, 15.492], [0.0, 9.549, 15.492], [0.0, 5.218, 15.492], [3.75, 5.185, 12.581], [3.75, 0.854, 12.581], [3.75, 9.515, 12.581], [1.875, 12.141, 12.435], [1.875, 7.811, 12.435], [1.875, 3.48, 12.435], [1.875, 3.447, 9.782], [1.875, 12.108, 9.782], [1.875, 7.777, 9.782], [3.75, 10.403, 9.719], [3.75, 6.073, 9.719], [3.75, 1.742, 9.719], [0.0, 1.709, 7.189], [0.0, 10.37, 7.189], [0.0, 6.039, 7.189], [1.875, 8.665, 7.0], [1.875, 4.335, 7.0], [1.875, 0.004, 7.0]]}, "structure_after_dft": {"cell_A": [[3.75, 0.0, 0.0], [-0.0, 12.991, 0.0], [0.0, 0.0, 33.292]], "symbols": ["Ga", "Ga", "Se", "Se", "Ga", "Ga", "Se", "Se", "Ga", "Ga", "Se", "Se", "Ga", "Ga", "Se", "Se", "As", "As", "As", "As", "As", "As", "As", "As", "As", "As", "As", "As", "As", "As", "As", "As", "As", "As", "As", "As", "As", "As", "As", "As", "As", "As", "As", "As", "As", "As"], "positions_A": [[3.75, 12.773, 25.04], [3.75, 12.783, 22.608], [3.75, 14.939, 26.194], [3.75, 14.94, 21.429], [5.626, 16.019, 25.03], [5.626, 16.023, 22.594], [5.626, 18.176, 26.207], [5.626, 18.186, 21.43], [3.75, 19.254, 25.045], [3.75, 19.246, 22.613], [3.75, 21.423, 26.205], [3.75, 21.422, 21.47], [5.626, 22.512, 25.053], [5.626, 22.51, 22.624], [5.626, 24.681, 26.202], [5.626, 24.676, 21.46], [-0.0, 9.033, 17.975], [0.0, 4.676, 18.004], [0.0, 0.337, 17.997], [1.875, 3.059, 17.929], [1.875, 11.712, 17.911], [1.875, 7.41, 17.926], [1.875, 6.923, 15.457], [1.875, 2.592, 15.457], [1.875, 11.253, 15.457], [0.0, 0.888, 15.459], [0.0, 9.549, 15.459], [0.0, 5.218, 15.459], [3.75, 5.185, 12.666], [3.75, 0.854, 12.666], [3.75, 9.515, 12.666], [1.875, 12.141, 12.483], [1.875, 7.811, 12.483], [1.875, 3.48, 12.483], [1.875, 3.447, 9.811], [1.875, 12.108, 9.811], [1.875, 7.777, 9.811], [3.75, 10.403, 9.771], [3.75, 6.073, 9.771], [3.75, 1.742, 9.771], [0.0, 1.709, 7.294], [0.0, 10.37, 7.294], [0.0, 6.039, 7.294], [1.875, 8.665, 7.156], [1.875, 4.335, 7.156], [1.875, 0.004, 7.156]]}}], "run_times": ["starting structure from the learned potential PET-MAD, 2 runs (40 to 46 atoms): 21 to 26 s each on 16 vCPUs (AMD EPYC).", "r²SCAN+rVV10 relaxation in our DFT code, 2 runs (40 to 46 atoms): 201 to 1,314 s each on 16 vCPUs (AMD EPYC, Intel Xeon).", "r²SCAN+rVV10 single point in our DFT code, 2 runs (40 to 46 atoms): 99 to 391 s each on 16 vCPUs (AMD EPYC, Intel Xeon).", "r²SCAN+rVV10 single points on the whole and its two parts in our DFT code, 2 runs (40 to 46 atoms): 83 to 148 s each on 16 vCPUs (AMD EPYC)."]}